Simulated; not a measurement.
{"formula": "SrAg4Bi", "space_group": "F-43m", "property": "optical response and colour of a metal", "method": {"name": "r²SCAN", "program": "dft", "known_error": "In our tests on 21 metals, its reflectance near 633 nm missed the measured one by 4 percentage points in the median, but by 19 to 28 in copper, TiN and AuAl₂, and in an earlier test by 38 in VN."}, "notes": ["The spectrum is that of independent particles, without local fields or spin–orbit coupling. The free electrons' damping isn't calculated, but taken as 0.1 eV. The transitions between bands are smeared by 0.1 eV, and their lifetimes, which would smooth peaks and dips, are left out.", "A reflectance is a flat surface's at normal incidence, and the colour is that of its mirror reflection in daylight. They and ε are means over polarisations. The film is free-standing and has that mean ε, and the sunlight is AM1.5G. The sphere is far smaller than the wavelength, and a value for a range is a mean over photon energy. The dip is the lowest clear local minimum from 390 to 750 nm, and its place is only rough.", "r²SCAN puts the filled d bands of Ag too high, so any transitions from them begin too low, in a true metal by some tenths of an eV.", "The lowest plasmon is taken as the first energy at which ε₁ rises through zero with an ε₂ under 2, or under 5 if that zero is sharp. The strongest peak of energy loss can lie far higher."], "values": {"unscreened_plasma_energy_of_free_electrons_eV": 3.8, "lowest_plasmon_eV": 0.67, "interband_onset_eV": 0.79, "width_of_clear_window_above_plasmon_eV": 0.12, "reflectance_percent": {"450 nm": 53, "550 nm": 59, "633 nm": 61, "650 nm": 61}, "permittivity_at_633_nm": {"ε1": -4.5, "ε2": 25}, "dip_in_reflectance": {"wavelength_nm": 450, "reflectance_percent": 53}, "interband_ε2": {"0.5 eV": 0.0, "0.75 eV": 0.41, "1 eV": 13, "1.25 eV": 40, "1.5 eV": 38, "2 eV": 23, "3 eV": 13, "5 eV": 3.6}, "plasmonic_quality_−ε1/ε2_at_633_nm": 0.18, "colour_CIELAB": {"L*": 81, "a*": -3, "b*": 2, "C*": 4}, "sunlight_absorbed_by_an_opaque_piece_percent": 42, "daylight_through_a_10_nm_film_percent": 19, "absorption_of_a_small_sphere_in_water_um2_per_um3": {"400 to 700 nm": 15, "700 to 1350 nm": 3.1}, "mean_interband_ε2_from_800_to_2500_nm": 19}, "structure": {"cell": {"a": 8.135}, "sites": [["Sr", "4a", 0, 0, 0], ["Ag", "16e", 0.6255, 0.6255, 0.6255], ["Bi", "4c", 0.25, 0.25, 0.25]], "relaxed_in": "r²SCAN", "starting_structure": "a calculated one from the Alexandria database"}, "ground_state": {"method": "r²SCAN", "program": "dft", "energy_above_hull_meV_per_atom": 111, "magnetic_order": "none"}, "notes_on_the_results": {"notes": ["With the transitions between bands, the lowest plasmon lies at 0.67 eV, where the mean ε₁ rises through zero and ε₂, with the free electrons' part, is 4.8. With such a loss a zero counts only if its width is under a fifth of its energy, and this one's width is 0.08 eV, which depends on the assumed damping.", "Up to 8 eV, the mean ε₂ of the transitions between bands has local peaks of 43 at 1.4 eV and 9.2 at 4.4 eV. It first reaches 1 at 0.79 eV. It stays under 1 from the plasmon up to 0.79 eV, which is a clear window of 0.12 eV.", "Between 0.5 and 5 eV, a small sphere of it in water absorbs with its most prominent peak at 3.88 eV, where its cross-section for each volume is 73 μm² per μm³ and ε is −2.8 + 5.6i. By 5 eV that cross-section has risen further, to 146. The sphere's plasmon needs ε₁ near −3.5 and a small ε₂.", "The remaining notes are on the crystal's structure and ground state.", "Spin–orbit coupling takes the ground state's density of states at the Fermi level from 0.30 to 0.40 per eV per atom."]}, "run_times": {"this_property": ["r²SCAN single point with independent-particle optics (6 atoms, 432 k-points, 95 bands, k·p interpolation between the k-points): 32 s on 4 vCPUs (Intel Xeon)."]}}